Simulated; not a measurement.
{"formula": "C12H16Br2CuN8", "space_group": "C2/c", "property": "band gap", "method": {"name": "HSE06, without phonons or spin–orbit coupling", "program": "dft", "known_error": "In our tests on 44 magnetic insulators of 3d metals, HSE06 missed the measured gap, mostly an edge of absorption, by 0.7 eV on average, and was usually too wide."}, "notes": ["Excitations within a partly filled d shell can absorb light far below this gap.", "Coordinates of k are in the reciprocal axes of the conventional cell.", "The remaining notes are on the crystal's structure and ground state.", "r²SCAN+rVV10 can choose the wrong magnetic order, or give one to a crystal that really has none."], "caution": "The crystal's structure or ground state is in some doubt; see the notes after the results.", "structure": {"cell": {"a": 14.462, "b": 8.921, "c": 14.005, "beta": 116.55}, "sites": [["Cu", "4c", 0.25, 0.25, 0], ["C", "8f", 0.0316, 0.0188, 0.6366], ["C", "8f", 0.0254, 0.1478, 0.8946], ["C", "8f", 0.1342, 0.0364, 0.4368], ["C", "8f", 0.1677, 0.3291, 0.1542], ["C", "8f", 0.1951, 0.3097, 0.7706], ["C", "8f", 0.2276, 0.2804, 0.6947], ["N", "8f", 0.0388, 0.0955, 0.3907], ["N", "8f", 0.1286, 0.1115, 0.9401], ["N", "8f", 0.1855, 0.3068, 0.256], ["N", "8f", 0.2389, 0.2591, 0.1358], ["H", "8f", 0.0009, 0.2628, 0.8881], ["H", "8f", 0.026, 0.2084, 0.3836], ["H", "8f", 0.1138, -0.0007, 0.675], ["H", "8f", 0.1047, 0.3953, 0.0973], ["H", "8f", 0.1454, 0.3546, 0.2931], ["H", "8f", 0.1297, 0.3737, 0.7652], ["H", "8f", 0.2048, 0.1005, 0.4681], ["H", "8f", 0.196, 0.313, 0.6119], ["Br", "8f", 0.0927, 0.4581, 0.414]], "relaxed_in": "r²SCAN+rVV10", "starting_structure": "a measured one from the Crystallography Open Database"}, "values": {"band_gap_eV": 4.0, "gap_type": "direct", "valence_top_at": "Γ", "conduction_bottom_at": "Γ", "least_direct_gap_eV": 4.0, "sizes_of_the_largest_moments_within_atomic_spheres_μB": {"Cu": 0.72}}, "ground_state": {"method": "r²SCAN+rVV10", "program": "dft", "energy_above_hull_meV_per_atom": 178, "band_gap_eV": 1.95, "magnetic_order": "ferromagnetic", "kind_of_order_is_decided_in_this_method": false}, "notes_on_the_results": {"notes": ["Both edges belong to the minority spin.", "The conduction bands are as low at the zone-boundary point k = (1, 0, 0), to within 0.01 eV.", "The remaining notes are on the crystal's structure and ground state.", "Its volume ends 5% smaller than in the measured structure from which it began. The calculation leaves out thermal and zero-point expansion.", "The magnetic order is undecided, since the lowest states are too close to rank with confidence. The spins lie 7.5 Å or more apart and hardly couple, so they would be paramagnetic at all but the lowest temperatures."]}, "run_times": {"this_property": ["HSE06 single point with band energies (78 atoms, 15 k-points, bands at 7 k-points, spin-polarised): 2.6 min on 32 vCPUs (Intel Xeon)."]}}